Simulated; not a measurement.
{"formula": "CaZnF4", "space_group": "P2_1/c", "property": "Bader charges", "method": {"name": "r²SCAN, with Bader's analysis of the density", "program": "our DFT code", "known_error": "In our tests on over 100 crystals, our DFT code's and VASP's mean charges of an element differed by 0.01 e in the median, and by about 0.3 e at most, in perchlorates, where our DFT code's match a calculation with all the electrons."}, "notes": ["A Bader charge is not an oxidation state: in a salt it's usually smaller, and in an alloy it also counts how the atoms share the space.", "Our own script averages the atoms' charges, and gives any maximum of the density on a bond between two like atoms of a non-metal or metalloid to those atoms.", "The remaining notes are on the crystal's structure and ground state.", "The gap of a halide in r²SCAN is typically 25 to 35% too narrow, by our tests."], "values": {"mean_charges_e": {"Ca": 1.7, "Zn": 1.52, "F": -0.8}, "mean_basin_volumes_Å3": {"Ca": 11.5, "Zn": 8.9, "F": 13.5}}, "structure": {"cell": {"a": 5.249, "b": 5.337, "c": 5.318, "beta": 94.48}, "sites": [["Ca", "2a", 0, 0, 0], ["Zn", "2d", 0.5, 0, 0.5], ["F", "4e", 0.1817, 0.1549, 0.3688], ["F", "4e", 0.335, 0.6871, 0.2887]], "relaxed_in": "r²SCAN", "starting_structure": "a calculated one from the Alexandria database"}, "ground_state": {"method": "r²SCAN", "program": "our DFT code", "energy_above_hull_meV_per_atom": 40, "magnetic_order": "none"}, "notes_on_the_results": {"notes": ["The remaining notes are on the crystal's structure and ground state.", "Another structure of this formula, a measured one (COD 1529060) in space group I4_1/a, lies 28 meV per atom below the crystal."]}, "run_times": {"this_property": ["Our DFT code, r²SCAN single point with Bader charges (12 atoms, 280 k-points): 21 s on 4 vCPUs (AMD EPYC)."]}}